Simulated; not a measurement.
{"formula": "RbPt2S3", "space_group": "R-3m", "property": "Seebeck coefficient against doping and temperature", "of": {"carriers": "electrons"}, "method": {"name": "Boltzmann equation at a constant relaxation time, on HSE06's bands with spin–orbit coupling, as our own script fitted them to its levels and r²SCAN's", "program": "The DFT code and BoltzTraP2 26.3.1", "known_error": "In our only tests with gaps over 1 eV in r²SCAN, on three oxides and TiCoSb, whose gaps reach 2.2 eV, it fell short of all 14 measured coefficients, typically by a third."}, "notes": ["BoltzTraP2 interpolated the bands from 118 k-points that symmetry leaves distinct, and misses further points near the edges by about 2 meV.", "Each mass is that of one parabolic band with as many electrons and the same conductivity or Seebeck coefficient.", "The values without an axis are for grains of all orientations side by side.", "While one sign of carrier conducts, the coefficient depends on how the relaxation time changes with energy, and not on its length. The second set of values has scattering in proportion to the density of states, which in doped crystals missed measurements by more, nearly always falling short, and sometimes had the wrong sign.", "The highest power factor is sought among the dopings of 10¹⁷ to 10²¹ per cm³ that give the coefficient the carriers' own sign, and leave the Fermi level within 0.5 eV of the gap.", "Doping only moves the Fermi level in the static crystal's bands, which is crude at 10²¹ per cm³. Phonon drag and polarons are left out, and whether the crystal can be so doped or so heated isn't calculated.", "The remaining notes are on the crystal's structure and ground state.", "The gap in r²SCAN is typically 20 to 30% too narrow, by our tests.", "With spin–orbit coupling a gap in r²SCAN is usually too narrow, so it needn't be nearer the real one than the gap without."], "values": {"net_doping_per_cm3": [1e+18, 1e+19, 1e+20, 1e+21], "seebeck_coefficient_microvolt_per_K": {"300 K": [-528, -331, -151, -42], "600 K": [-622, -424, -232, -76], "900 K": [-672, -474, -279, -102]}, "seebeck_coefficient_with_scattering_by_density_of_states_microvolt_per_K": {"300 K": [-472, -278, -106, -5], "600 K": [-562, -364, -175, -34], "900 K": [-615, -417, -224, -68]}, "seebeck_coefficient_by_axis_microvolt_per_K": {"a": {"300 K": [-528, -332, -152, -44], "600 K": [-624, -426, -235, -79], "900 K": [-676, -478, -283, -106]}, "c": {"300 K": [-523, -326, -145, -30], "600 K": [-608, -410, -217, -50], "900 K": [-650, -451, -255, -66]}}, "conductivity_over_relaxation_time_1e18_per_ohm_m_s": {"300 K": [0.052, 0.52, 5.0, 39], "600 K": [0.047, 0.47, 4.6, 36], "900 K": [0.041, 0.41, 4.0, 32]}, "conductivity_over_relaxation_time_by_axis_1e18_per_ohm_m_s": {"a": {"300 K": [0.067, 0.67, 6.5, 52], "600 K": [0.061, 0.61, 5.9, 48], "900 K": [0.054, 0.54, 5.3, 44]}, "c": {"300 K": [0.023, 0.23, 2.1, 14], "600 K": [0.019, 0.19, 1.8, 12], "900 K": [0.015, 0.15, 1.5, 9.8]}}, "fermi_level_above_the_conduction_band_bottom_eV": {"300 K": [-0.09, -0.03, 0.05, 0.23], "600 K": [-0.25, -0.13, 0.0, 0.22], "900 K": [-0.42, -0.24, -0.06, 0.19]}, "conductivity_mass_in_electron_masses": {"300 K": [0.54, 0.54, 0.56, 0.72], "600 K": [0.6, 0.6, 0.62, 0.79], "900 K": [0.68, 0.68, 0.7, 0.87]}, "seebeck_mass_in_electron_masses": {"300 K": [1.3, 1.3, 1.3, 1.4], "600 K": [1.3, 1.4, 1.4, 1.3], "900 K": [1.3, 1.3, 1.3, 1.2]}, "highest_power_factor_over_relaxation_time_1e10_W_per_m_K2_s": {"300 K": 12, "600 K": 29, "900 K": 42}, "doping_at_that_power_factor_per_cm3": {"300 K": 1e+20, "600 K": 3e+20, "900 K": 4e+20}, "seebeck_coefficient_at_that_power_factor_microvolt_per_K": {"300 K": -136, "600 K": -150, "900 K": -169}, "gap_of_these_bands_eV": 2.07}, "structure": {"cell": {"a": 7.096, "c": 20.192}, "sites": [["Rb", "6c", 0, 0, 0.194], ["Pt", "3a", 0, 0, 0], ["Pt", "9e", 0.5, 0, 0], ["S", "18h", 0.1628, 0.8372, 0.6086]], "relaxed_in": "r²SCAN", "starting_structure": "a calculated one from the Materials Cloud three-dimensional crystals database, as copied in the data set Massive Atomic Diversity"}, "ground_state": {"method": "r²SCAN", "program": "dft", "energy_above_hull_meV_per_atom": 0, "magnetic_order": "none"}, "notes_on_the_results": {"notes": ["The bands are r²SCAN's, corrected by a fit to HSE06's own levels at 34 k-points. Near the edges the fit misses a point that is left out of it by about 6 meV, on average.", "The bands have a gap of 2.07 eV, against a gap of 1.35 eV in r²SCAN with spin–orbit coupling.", "Within 0.3 eV of their bottom, the conduction bands have minima at the zone-boundary point k = (0, 0.5, 1) (3 valleys). Here k is in the reciprocal axes of the conventional cell. Valleys with a barrier of under 15 meV between them count as one."]}, "run_times": {"this_property": ["r²SCAN+SOC single point with band energies, 5 runs (12 atoms, 50 k-points): from 9 s (bands at 4 k-points) to 32 s (bands at 82 k-points) on 16 vCPUs (AMD EPYC), summing to 88 s.", "Gaussian-process model of a hybrid's correction to the bands, 3 runs: 1 to 2 s each on 4 vCPUs (AMD EPYC), summing to 5 s.", "HSE06+SOC single point with band energies, 2 runs (12 atoms, 16 k-points, light settings): 1.9 min (bands at 12 k-points) and 2.7 min (bands at 18 k-points) on 16 vCPUs (AMD EPYC).", "BoltzTraP2, band interpolation and Boltzmann transport (12 atoms, 13 bands, 118 irreducible k-points): 6 s on 4 vCPUs (AMD EPYC).", "BoltzTraP2, band interpolation and search for valleys (12 atoms, 13 bands, 118 irreducible k-points): 3 s on 4 vCPUs (AMD EPYC).", "Together these used 98 vCPU-minutes."]}}